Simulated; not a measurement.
{"formula": "Zn2BeO3", "space_group": "Imm2", "property": "refractive index and optical absorption", "method": {"name": "r²SCAN by independent particles, moved to HSE06's gap, without excitons, local fields, phonons or spin–orbit coupling", "program": "dft", "known_error": "In our tests on 54 crystals with direct gaps over 1.2 eV, it missed the refractive index measured below the gap by 3% on average, while Abbe numbers were about a quarter too high, and absorption near the edge was often only half the measured."}, "notes": ["The onsets share the error of HSE06's gap. In our tests on 31 oxides and halides of Zn, Cd, Ga, In, Ge, Sn or Sb, HSE06's gap was nearly always narrower than the measured one, by 0.55 eV on average.", "The remaining notes are on the crystal's structure and ground state.", "The gap of an oxide of Zn, Cd, In or tetravalent Sn in r²SCAN is often half the real one."], "values": {"refractive_index_at_long_wavelengths": 1.86, "electronic_permittivity": 3.45, "refractive_index_at_589_nm": 1.89, "refractive_index_at_589_nm_by_polarisation": {"along a": 1.88, "along b": 1.9, "along c": 1.9}, "birefringence_at_long_wavelengths": 0.026, "birefringence_at_589_nm": 0.026, "abbe_number": 31, "onset_of_direct_absorption_at_1_per_μm_eV": 3.63, "onset_above_band_gap_eV": 0.06, "onset_of_direct_absorption_at_10_per_μm_eV": 4.54, "direct_absorption_at_589_nm_per_μm": 0, "efficiency_of_an_ideal_solar_cell_0.5_μm_thick_by_direct_absorption_percent": 0.7}, "structure": {"cell": {"a": 2.985, "b": 9.104, "c": 4.371}, "sites": [["Zn", "4d", 0, 0.3382, 0], ["Be", "2a", 0, 0, 0.0028], ["O", "2b", 0, 0.5, 0.298], ["O", "4d", 0, 0.1483, 0.2114]], "relaxed_in": "r²SCAN", "starting_structure": "a calculated one from the Alexandria database"}, "ground_state": {"method": "r²SCAN", "program": "dft", "energy_above_hull_meV_per_atom": 64, "magnetic_order": "none"}, "notes_on_the_results": {"notes": ["Every transition is moved up by 1.25 eV, which makes the least direct gap 3.58 eV, as in HSE06. That is also its band gap.", "The transition across r²SCAN's least direct gap, at Γ, is allowed: its Kane energy 2|p|²/m is 1.60 eV, as a mean over polarisations (4.8 along a, 0.00 along b and 0.00 along c).", "Some polarisation reaches 1 per μm at 3.58 eV, and at 3.94 eV all of them do, a spread of 0.36 eV. By axis, it is first reached at 3.58 eV along a, 3.78 eV along b and 3.94 eV along c."]}, "run_times": {"this_property": ["HSE06 single point (6 atoms, 144 k-points): 6 s on 16 vCPUs (AMD EPYC).", "r²SCAN single point with independent-particle optics, 2 runs (6 atoms, 320 k-points): 7 s (1 k-point for the optics, 9 empty bands) and 84 s (16 empty bands) on 4 vCPUs (AMD EPYC).", "Together these used 7.7 vCPU-minutes."]}}